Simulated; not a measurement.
{"formula": "BaSr3Zn4", "space_group": "P4/mmm", "property": "orbital make-up of the electronic states", "method": {"name": "r²SCAN, with Löwdin's projections of the states", "program": "our DFT code", "known_error": "In our tests on 61 crystals, our DFT code and VASP agreed within 0.05 eV on a centre and 1 point on a share nine times in ten, but another choice of orbitals often changes a share by 10 to 60% of itself, and typically moves a centre by 0.1 eV, or by 0.3 for an early metal's d and 0.7 for a metal's p."}, "notes": ["Our DFT code projects the states on free atoms' orbitals, made orthogonal by Löwdin's method, and our own script averages over energy, so counts and shares are approximate.", "A shell's centre is the mean energy of the middle 80% of its filled states, over all its element's atoms, and its marks are the means around their 10% and 90% points. Its count includes its share of the bonds, so a formally empty shell has one too.", "In our tests against measurement (in arXiv:1505.05245 and arXiv:2007.11150), r²SCAN put the d states of Zn and Cd 1.6 to 3.2 eV too high.", "Energies are from the Fermi level, and states are counted down to −17 eV. A shell may have gaps between its marks, so its centre is a mean and needn't be a level. Weight in a distant band can pull a mark far out, and the centre too.", "Densities of states are of both spins, and are converged to about 5%, except beside narrow peaks and in dips. Those at the Fermi level are averaged over about 0.1 eV, so beside a steep edge they take in its tail.", "The rest of the states lies in shells that aren't named, such as most elements' outer s, or in no orbital, as between the atoms. Most metals' empty p shells aren't projected on, so their neighbours' counts and shares take in part of that weight.", "The empty d shells of Ba and Sr are projected on for the shares, and not for the counts.", "The d shells of Ba and Sr are wide enough to take in part of the neighbours' states, so their weight at the Fermi level can be too high.", "These states are calculated without spin–orbit coupling, which would split Ba 5p."], "values": {"filled_shells": {"Ba 5p": {"electrons_per_atom": 6.0, "centre_eV": -13.88, "lower_mark_eV": -13.9, "upper_mark_eV": -13.8}, "Zn 3d": {"electrons_per_atom": 10.0, "centre_eV": -7.19, "lower_mark_eV": -7.2, "upper_mark_eV": -7.1}}, "states_at_the_fermi_level_per_eV_per_atom": 0.64, "mean_states_per_eV_per_atom_in_ranges_from_the_fermi_level": {"−1.5 to 0 eV": 0.61, "−0.3 to 0 eV": 0.75, "0 to 0.3 eV": 0.63, "0 to 1.5 eV": 0.62}, "shares_at_the_fermi_level_percent": {"Sr 4d": 44, "Ba 5d": 17, "the rest": 39}, "states_at_the_fermi_level_per_eV_per_atom_of_its_element": {"Ba 5d": 0.86, "Sr 4d": 0.74, "Zn 3d": 0.004}}, "structure": {"cell": {"a": 5.581, "c": 7.827}, "sites": [["Ba", "1a", 0, 0, 0], ["Sr", "1b", 0, 0, 0.5], ["Sr", "1c", 0.5, 0.5, 0], ["Sr", "1d", 0.5, 0.5, 0.5], ["Zn", "4i", 0, 0.5, 0.2594]], "relaxed_in": "r²SCAN", "starting_structure": "a calculated one from the Alexandria database"}, "ground_state": {"method": "r²SCAN", "program": "our DFT code", "energy_above_hull_meV_per_atom": 43, "magnetic_order": "none"}, "notes_on_the_results": {"notes": ["Within 1.5 eV of the Fermi level the density of states, per eV and atom and averaged over about 0.1 eV, is highest (1.00) at −0.50 eV. Within 1.5 eV of the Fermi level it is lowest (0.20) at the lower end of that range."]}, "run_times": {"this_property": ["Our DFT code, r²SCAN single point with density of states, 2 runs (8 atoms, 245 k-points, 1,296-point k-mesh for the density of states): 16 to 18 s each on 16 vCPUs (AMD EPYC).", "Of these, the runs added for the analysis of the shells (methods run: r²SCAN) used 4.8 vCPU-minutes.", "Of these, the runs added for the analysis of the Fermi level (methods run: r²SCAN) used 4.3 vCPU-minutes.", "A calculation may also rest on runs that weren't added for it."]}}